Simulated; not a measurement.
{"material": "amorphous Hf₈₅W₁₅ oxide", "family": "optical oxide films and glasses", "design": {"base": "Hf", "second": "W", "second_percent": 15, "third": null, "third_percent": 0, "fourth": null, "fourth_percent": 0}, "nominal_atomic_percent": {"Hf": 26.98, "O": 68.25, "W": 4.76}, "method": "One cell of this glass, which learned potentials quenched from the melt and DFT then relaxed. One cell's values scatter about the glass's. Springs kept the hot anions from pairing. So fast a quench leaves more disorder than a real glass has, and the composition may really crystallise or unmix. VASP then calculated the cells in r²SCAN+rVV10 at one k-point, without spin. A cell counts as relaxed if no force is over 0.15 eV/Å. A learned potential proposes how the ions follow a strain or a field, and directions in which it slides are pinned. That can leave one cell's modulus a fifth too high. The moduli are Voigt's averages, an upper bound. Neighbours are counted within 1.32 times the cation's usual distance to its three nearest anions, and their means are over the cations. The mean bond length averages each kind of bond's median. The formation energy is from the elements' crystals and molecules, whose runs had their own cutoff and k-meshes, with no correction. The electrons' responses are plain r²SCAN's. The spectrum is of independent electrons on a finer mesh, with the empty bands raised by HSE06's shift. Tauc's line is fitted where α is 30,000 to 200,000 per cm, and no gap is given where it ends well below the cells' lowest transitions. The index is at 633 nm, from ε∞ in a finite field, with that spectrum's dispersion.", "check_against_measurements": {"summary": "Against measurements on dense films and bulk glasses of oxides and oxynitrides, this method's mean error, and its root-mean-square error in a change, were: density 1% low and 5% (45 cases); Young's modulus 18% low and 21% (29 cases); index 1% high and 3% (34 cases); dielectric constant κ 3% low and 37% (76 cases); Tauc gap 13% low and 23% (31 cases, and 1 with no value). Over amorphous materials of all sorts, they were 1% high and 2% for 50 bond lengths, and 1% high and 13% for 53 coordination numbers. No formation energy or thermal conductivity was compared.", "properties": {"density": {"bar": "met", "least_change_taken_as_resolved": "12%"}, "Young's modulus": {"bar": "missed, with an error in a change of 21% (23% among films), against a bar of 11% and 64% for predicting no change", "least_change_taken_as_resolved": "26%"}, "refractive index": {"bar": "missed, with an error in a change of 4.1% among films, against a bar of 3.5% and 19% for predicting no change", "least_change_taken_as_resolved": "7%"}, "dielectric constant κ": {"bar": "missed, with an error in a change of 37% (45% among films), against a bar of 15% and 90% for predicting no change", "least_change_taken_as_resolved": "57%"}, "Tauc gap": {"bar": "missed, with an error in a change of 23%, against a bar of 9% and 39% for predicting no change", "least_change_taken_as_resolved": "26%"}, "mean bond length": {"bar": "missed, with an error in a change of 2.7% among films, against a bar of 2% and 22% for predicting no change", "least_change_taken_as_resolved": "4%"}, "mean coordination number": {"bar": "missed, with an error in a change of 13% (15% among films), against a bar of 10% and 69% for predicting no change", "least_change_taken_as_resolved": "17%"}}}, "atoms_in_the_cell": {"Hf": 27, "O": 69, "W": 5}, "density_g_per_cm3": 8.893, "youngs_modulus_gpa": 125.526, "mean_coordination": 6.281, "mean_bond_length_angstrom": 2.074, "formation_energy_ev_per_atom": -3.426, "bulk_modulus_gpa": 111.113, "shear_modulus_gpa": 47.848, "failures": [], "structure_from_the_learned_potential": {"cubic_cell_side_angstrom": 10.925, "positions_angstrom": {"Hf": [[5.621, 7.918, 3.416], [9.482, 3.408, 10.577], [0.188, 9.576, 6.391], [9.666, 9.401, 9.423], [8.233, 8.136, 5.774], [10.664, 7.845, 3.619], [2.813, 1.948, 0.872], [10.033, 7.054, 0.618], [6.707, 0.121, 4.904], [2.376, 9.548, 3.133], [2.547, 10.474, 9.01], [3.885, 9.849, 5.937], [8.563, 5.804, 8.858], [4.164, 1.488, 3.825], [0.986, 2.198, 5.035], [8.02, 9.882, 2.084], [4.921, 10.337, 1.172], [5.751, 6.321, 6.825], [0.265, 1.698, 8.285], [0.791, 4.463, 2.645], [2.417, 7.283, 7.583], [2.183, 7.712, 0.365], [4.03, 4.949, 1.816], [7.7, 2.13, 2.483], [1.886, 4.659, 10.069], [7.613, 0.878, 10.334], [10.828, 5.438, 6.259]], "O": [[4.442, 10.341, 8.01], [0.976, 1.244, 0.575], [0.187, 8.623, 10.682], [9.482, 1.461, 9.582], [0.824, 6.157, 10.873], [10.532, 6.074, 2.467], [2.765, 5.399, 8.396], [6.65, 4.372, 6.095], [3.538, 0.248, 10.669], [1.981, 3.856, 0.995], [0.198, 0.834, 6.383], [9.34, 9.022, 7.352], [0.397, 3.396, 9.575], [7.738, 10.571, 8.577], [1.234, 8.752, 4.678], [9.139, 5.369, 0.005], [1.265, 8.046, 2.186], [8.498, 10.027, 0.024], [3.321, 0.413, 2.194], [9.341, 8.362, 2.126], [0.378, 10.445, 8.64], [3.333, 6.051, 0.236], [7.779, 6.653, 7.186], [8.096, 0.438, 3.503], [0.581, 7.643, 7.029], [2.652, 0.121, 4.682], [6.515, 9.594, 6.469], [8.271, 3.633, 3.754], [10.339, 3.175, 1.616], [5.316, 10.651, 3.344], [1.614, 2.265, 2.965], [7.706, 1.584, 6.06], [4.896, 0.67, 5.68], [6.441, 7.083, 5.102], [2.13, 1.398, 8.619], [3.513, 3.192, 10.152], [6.111, 7.942, 8.618], [2.626, 8.355, 9.408], [6.647, 0.62, 1.288], [5.589, 4.284, 0.196], [5.874, 10.229, 10.183], [4.186, 2.87, 2.194], [2.253, 9.615, 7.062], [0.379, 4.11, 4.58], [9.728, 9.257, 4.868], [10.318, 1.671, 3.91], [1.166, 3.291, 6.897], [6.175, 2.114, 3.904], [6.316, 8.84, 1.664], [0.627, 10.553, 2.662], [9.705, 6.698, 5.095], [8.873, 7.6, 9.87], [3.584, 8.804, 1.485], [9.358, 3.853, 6.314], [6.119, 2.098, 9.39], [4.31, 5.171, 5.928], [5.78, 5.104, 8.556], [3.063, 2.876, 5.167], [1.908, 5.692, 6.158], [7.326, 9.072, 4.039], [2.534, 5.344, 3.007], [7.821, 2.66, 0.536], [4.09, 3.263, 7.745], [3.933, 8.63, 4.268], [5.306, 6.172, 2.632], [9.276, 0.802, 1.541], [10.344, 5.587, 8.155], [8.277, 3.887, 9.041], [4.19, 7.752, 6.785]], "W": [[3.039, 4.102, 6.583], [5.237, 3.642, 9.518], [10.921, 1.254, 2.189], [6.129, 9.672, 8.445], [7.886, 3.295, 5.501]]}}, "structure_relaxed_by_dft": {"cubic_cell_side_angstrom": 10.851, "positions_angstrom": {"Hf": [[5.6, 7.834, 3.285], [9.409, 3.523, 10.447], [0.177, 9.506, 6.321], [9.621, 9.324, 9.296], [8.152, 8.047, 5.678], [10.606, 7.737, 3.594], [2.97, 1.929, 0.794], [9.966, 6.975, 0.573], [6.726, 0.074, 4.866], [2.427, 9.428, 3.156], [2.548, 10.404, 8.927], [3.949, 9.71, 5.937], [7.973, 5.925, 8.906], [4.139, 1.435, 3.884], [0.715, 2.345, 5.006], [8.024, 9.808, 2.018], [4.954, 10.28, 1.175], [5.641, 6.158, 6.554], [0.273, 1.738, 8.216], [0.811, 4.462, 2.59], [2.363, 7.256, 7.545], [2.196, 7.63, 0.378], [4.052, 4.862, 1.774], [7.921, 2.136, 2.524], [2.029, 4.567, 10.036], [7.563, 0.939, 10.276], [10.625, 5.373, 6.369]], "O": [[4.412, 10.191, 7.99], [1.077, 1.226, 0.553], [0.217, 8.519, 10.563], [9.364, 1.662, 9.401], [0.84, 6.026, 10.846], [10.428, 6.018, 2.424], [2.742, 5.348, 8.323], [6.552, 4.222, 6.189], [3.535, 0.18, 10.594], [2.054, 3.754, 1.032], [0.151, 0.838, 6.296], [9.237, 8.998, 7.241], [0.436, 3.427, 9.52], [7.751, 10.559, 8.479], [1.257, 8.588, 4.69], [8.852, 5.387, 0.015], [1.246, 8.036, 2.154], [8.496, 9.993, 10.815], [3.309, 0.409, 2.199], [9.328, 8.29, 2.071], [0.378, 10.424, 8.568], [3.352, 5.988, 0.201], [7.584, 6.672, 7.07], [8.12, 0.358, 3.467], [0.457, 7.545, 7.148], [2.742, 10.848, 4.667], [6.424, 9.437, 6.419], [8.103, 3.782, 3.731], [10.299, 3.208, 1.446], [5.312, 10.589, 3.318], [1.518, 2.293, 3.053], [7.718, 1.461, 6.049], [4.923, 0.642, 5.675], [6.426, 6.925, 4.91], [2.161, 1.421, 8.53], [3.683, 3.213, 10.14], [6.306, 7.962, 8.832], [2.618, 8.285, 9.362], [6.684, 0.635, 1.323], [5.655, 4.346, 0.206], [5.889, 10.259, 10.138], [4.213, 2.814, 2.252], [2.236, 9.463, 7.002], [0.34, 4.266, 4.541], [9.682, 9.166, 4.785], [10.014, 1.896, 3.706], [1.036, 3.353, 6.895], [6.296, 2.089, 3.989], [6.324, 8.774, 1.576], [0.648, 10.539, 2.793], [9.616, 6.615, 5.104], [8.821, 7.56, 9.765], [3.632, 8.698, 1.526], [9.315, 3.625, 6.165], [5.999, 1.96, 9.376], [4.17, 5.038, 5.639], [5.746, 5.409, 8.521], [2.879, 2.729, 5.261], [1.824, 5.664, 6.187], [7.277, 8.974, 3.968], [2.522, 5.405, 2.906], [7.856, 2.656, 0.579], [4.216, 3.407, 7.706], [3.97, 8.501, 4.256], [5.35, 6.072, 2.53], [9.314, 0.76, 1.46], [9.707, 5.335, 8.14], [7.549, 3.913, 9.186], [4.195, 7.62, 6.759]], "W": [[2.982, 4.083, 6.582], [5.551, 3.729, 9.411], [0.088, 1.249, 2.114], [6.171, 9.637, 8.423], [7.737, 3.172, 5.417]]}}, "run_times": ["melt and quench on the learned potential PET-MAD-S 1.6 (with VASP's single points, to correct its pressure), 6 runs (97 to 101 atoms): 4,442 to 6,595 s each on 4 vCPUs (AMD EPYC, Intel Xeon).", "r²SCAN+rVV10 relaxation in VASP, 6 runs (97 to 101 atoms): 646 to 2,036 s each on 16 vCPUs (AMD EPYC, Intel Xeon).", "r²SCAN response to a field in VASP, 4 runs (97 to 101 atoms): 2,336 to 4,129 s each on 16 vCPUs (AMD EPYC, Intel Xeon).", "r²SCAN+rVV10 force constants in VASP, 4 runs (97 to 101 atoms): 728 to 1,159 s each on 16 vCPUs (AMD EPYC, Intel Xeon).", "r²SCAN+rVV10 elastic constants in VASP, 6 runs (97 to 101 atoms): 962 to 2,688 s each on 16 vCPUs (AMD EPYC, Intel Xeon).", "HSE06 levels in VASP, 4 runs (97 to 101 atoms): 295 to 502 s each on 16 vCPUs (AMD EPYC).", "r²SCAN optical spectrum in VASP, 4 runs (97 to 101 atoms): 484 to 925 s each on 16 vCPUs (AMD EPYC, Intel Xeon)."]}